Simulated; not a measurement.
{"formula": "Li3GeF7", "space_group": "Cm", "property": "spin–orbit splittings at the band edges", "method": {"name": "r²SCAN with spin–orbit coupling", "program": "dft", "known_error": "In our tests on 11 semiconductors with no atom heavier than tellurium, r²SCAN's split-off energies were typically 5% under the measured ones (in Carrier and Wei, arXiv:cond-mat/0403409), while its gaps are usually too narrow, and its spin splittings have had only one test against measurement (Sakano et al., arXiv:1205.3005)."}, "notes": ["The bands, and so the gap, were made self-consistent with spin–orbit coupling, with no atom moved.", "Coordinates of k are in the reciprocal axes of the conventional cell.", "The remaining notes are on the crystal's structure and ground state.", "The gap of a halide in r²SCAN is typically 25 to 35% too narrow, by our tests."], "structure": {"cell": {"a": 6.927, "b": 7.393, "c": 5.07, "beta": 103.28}, "sites": [["Li", "2a", 0, 0, 0], ["Li", "4b", 0.136, 0.2232, 0.6466], ["Ge", "2a", 0.5023, 0, 0.074], ["F", "2a", 0.0397, 0, 0.6592], ["F", "2a", 0.2721, 0, 0.1736], ["F", "2a", 0.7272, 0, 0.9491], ["F", "4b", 0.099, 0.3259, 0.3106], ["F", "4b", 0.4154, 0.1758, 0.8216]], "relaxed_in": "r²SCAN", "starting_structure": "a calculated one from the Alexandria database"}, "values": {"r²SCAN_gap_without_the_coupling_eV": 6.53, "r²SCAN_gap_with_the_coupling_eV": 6.53, "valence_top_at": "zone-boundary point k = (0, 1, 0)", "conduction_bottom_at": "Γ", "valence_spin_splitting_meV": 0, "valence_spin_splitting_coefficient_α_eV_Å": "under 0.05", "conduction_spin_splitting_meV": 0, "conduction_spin_splitting_coefficient_α_eV_Å": "under 0.05"}, "ground_state": {"method": "r²SCAN", "program": "dft", "energy_above_hull_meV_per_atom": 72, "magnetic_order": "none"}, "notes_on_the_results": {"notes": ["Without the coupling, neither edge is a threefold level that lies clear of the other bands, so no split-off energy is given.", "Spins at the valence edge: the band's two branches lie within 1 meV of each other. Near the zone-boundary point k = (0, 1, 0) they have no splitting that is linear in k, or one with a coefficient under 0.05 eV Å. The fit gives about 0.010, which is too small to be resolved here.", "Spins at the conduction edge: the band's two branches lie within 1 meV of each other. Near Γ they have no splitting that is linear in k, or one with a coefficient under 0.05 eV Å."]}, "run_times": {"this_property": ["r²SCAN+SOC single point with band energies (11 atoms, 75 k-points, with a search for the band edges over many further k-points): 15 s on 16 vCPUs (Intel Xeon)."]}}